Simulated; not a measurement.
{"formula": "C17H21NO", "space_group": "P-1", "property": "refractive index and optical absorption", "method": {"name": "r²SCAN+rVV10 by independent particles, moved to HSE06's gap, without excitons, local fields, phonons or spin–orbit coupling", "program": "dft", "known_error": "In our tests on three crystals of molecules or rare-gas atoms the refractive index was 6 to 9% too high, partly because their relaxed cells are denser than the measured ones."}, "notes": ["Local fields, which are strong in a molecule or a molecular ion, would lower the index most along its bonds, and can halve the birefringence, though they hardly changed a carbonate's.", "The onsets rest on HSE06's gap, which is too narrow in such crystals, and leave out excitons, which lower a real edge and so take back much of that error, or reverse it. In our two tests, that gap lay 0.3 and 0.4 eV above the measured edge of absorption.", "Coordinates of k are in the reciprocal axes of the conventional cell.", "The remaining notes are on the crystal's structure and ground state.", "In a crystal of molecules, the gap in r²SCAN+rVV10 was typically 35 to 45% narrower than by G₀W₀ in our tests."], "values": {"refractive_index_at_long_wavelengths": 1.74, "electronic_permittivity": 3.04, "refractive_index_at_589_nm": 1.78, "refractive_index_at_589_nm_by_polarisation": {"at 42° from c": 1.6, "at 27° from b": 1.84, "at 31° from a": 1.9}, "birefringence_at_long_wavelengths": 0.26, "birefringence_at_589_nm": 0.307, "abbe_number": 24, "onset_of_direct_absorption_at_1_per_μm_eV": 4.2, "onset_above_band_gap_eV": 0.01, "onset_of_direct_absorption_at_10_per_μm_eV": 4.25, "direct_absorption_at_589_nm_per_μm": 0, "efficiency_of_an_ideal_solar_cell_0.5_μm_thick_by_direct_absorption_percent": 0.0}, "structure": {"cell": {"a": 6.413, "b": 6.515, "c": 15.511, "alpha": 95.41, "beta": 90.57, "gamma": 98.3}, "sites": [["C", "2i", 0.0523, 0.4004, 0.3886], ["C", "2i", 0.0942, 0.7283, 0.3248], ["C", "2i", 0.0991, 0.3297, 0.7175], ["C", "2i", 0.1109, 0.1814, 0.8651], ["C", "2i", 0.1333, 0.2531, 0.4451], ["C", "2i", 0.1439, 0.6576, 0.6539], ["C", "2i", 0.1728, 0.5943, 0.3781], ["C", "2i", 0.1906, 0.392, 0.9161], ["C", "2i", 0.2105, 0.2086, 0.7756], ["C", "2i", 0.2176, 0.5224, 0.7075], ["C", "2i", 0.2341, 0.0337, 0.9098], ["C", "2i", 0.24, 0.2956, 0.1871], ["C", "2i", 0.3803, 0.6614, 0.4251], ["C", "2i", 0.4238, 0.3811, 0.8979], ["C", "2i", 0.4237, 0.3521, 0.7986], ["C", "2i", 0.4531, 0.1693, 0.929], ["C", "2i", 0.438, 0.2864, 0.239], ["H", "2i", 0.0172, 0.1145, 0.4487], ["H", "2i", 0.0595, 0.865, 0.139], ["H", "2i", 0.1331, 0.5238, 0.8899], ["H", "2i", 0.1702, 0.326, 0.5109], ["H", "2i", 0.1549, 0.3947, 0.985], ["H", "2i", 0.1103, 0.2057, 0.2178], ["H", "2i", 0.1865, 0.8784, 0.3165], ["H", "2i", 0.1595, 0.9891, 0.9697], ["H", "2i", 0.2044, 0.4527, 0.1827], ["H", "2i", 0.237, 0.8055, 0.6447], ["H", "2i", 0.2352, 0.058, 0.7435], ["H", "2i", 0.2449, 0.8909, 0.8681], ["H", "2i", 0.278, 0.2026, 0.4193], ["H", "2i", 0.2532, 0.2212, 0.1215], ["H", "2i", 0.3582, 0.6908, 0.4949], ["H", "2i", 0.4621, 0.8044, 0.4022], ["H", "2i", 0.4204, 0.8972, 0.1053], ["H", "2i", 0.4407, 0.7168, 0.2262], ["H", "2i", 0.4836, 0.5418, 0.4171], ["H", "2i", 0.4944, 0.1867, 0.998], ["H", "2i", 0.4629, 0.4899, 0.0733], ["O", "2i", 0.4587, 0.1287, 0.2744], ["N", "2i", 0.4083, 0.5448, 0.7563]], "relaxed_in": "r²SCAN+rVV10", "starting_structure": "a measured one from the Crystallography Open Database"}, "ground_state": {"method": "r²SCAN+rVV10", "program": "dft", "energy_above_hull_meV_per_atom": 106, "magnetic_order": "none"}, "notes_on_the_results": {"notes": ["Every transition is moved up by 0.77 eV, which makes the least direct gap 4.20 eV, as in HSE06. That is also its band gap, to within 0.02 eV.", "The transition across r²SCAN+rVV10's least direct gap, at the zone-boundary point k = (0, 0.5, 0), is forbidden or nearly so: its Kane energy 2|p|²/m is under 0.01 eV. The first transition at that point whose mean Kane energy is 1 eV or more lies 0.04 eV higher. But absorption is strong just above that gap, so the transition across the least direct gap doesn't describe the edge.", "Some polarisation reaches 1 per μm at 4.20 eV, and at 4.78 eV all of them do, a spread of 0.59 eV. The first polarisation lies at 22° from a and the last at 49° from c, 72° apart.", "Up to 11 eV, the mean ε₂, smoothed by 0.1 eV, has 5 peaks, of which the lowest in energy and the most prominent are 2.2 at 4.4 eV, 2.4 at 4.9 eV, 2.6 at 5.9 eV and 1.4 at 6.8 eV.", "The remaining notes are on the crystal's structure and ground state.", "Its volume ends 8% smaller than in the measured structure from which it began. The calculation leaves out thermal and zero-point expansion."]}, "run_times": {"this_property": ["HSE06 single point with band energies (80 atoms, 9 k-points, bands at 7 k-points): 48 s on 16 vCPUs (Intel Xeon).", "r²SCAN+rVV10 single point with independent-particle optics (80 atoms, 32 k-points, 16-point k-mesh for the optics, 271 bands, k·p interpolation between the k-points): 48 s on 16 vCPUs (Intel Xeon).", "r²SCAN+rVV10 single point with independent-particle optics (80 atoms, 32 k-points, 1 k-point for the optics, 106 empty bands): 57 s on 16 vCPUs (Intel Xeon).", "Together these used 41 vCPU-minutes."]}}